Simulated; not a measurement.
{"film": "Ni2Al3", "face": "Ni₂Al₃(10-11)", "precursor": "Ni(CO)4", "co_reactants": ["AlI3", "H2"], "about": "A calculated cycle of thermal atomic layer deposition (ALD), in growth on one face of the film itself, so it says nothing of nucleation on another material. Its values are calculated, and use a measurement only where they say so. The precursor and the process may never have been tried, and volatility wasn't calculated. * marks an adsorbed species, (g) a gas and (s) a solid. Formulas show which atoms are joined, and no multiple bonds.", "caveat": "In rev-vdW-DF2's tests of this slab with Cl, CO and an adatom, a finer k-mesh than the energies' moved an energy of adsorption by up to 0.01 eV (0.9%), a wider cell (where the site was the same) by 0.01 eV (0.9%), and more held layers by 0.04 eV (2.9%), where the percentages are of those energies' mean size.", "series": ["Thermal ALD on Ni₂Al₃(10-11) with AlI3 and then H2, in which the metal's precursor changes", "Thermal ALD on Ni₂Al₃(10-11) from Ni(CO)4, in which the co-reactant changes", "Thermal ALD from Ni(CO)4 and AlI3 and then H2, in which the film or its face changes"], "conditions": "Ni(CO)4 at 10 Pa for 2 s, then AlI3 at 100 Pa for 10 s, then H2 at 100 Pa for 10 s, each followed by 5 s in vacuum. Single AlI3 units are in equilibrium with larger molecules, which are taken to land as such units with no barrier.", "method": {"slab": "The slab was cut from the crystal at rev-vdW-DF2's lattice (a = 4.023, c = 4.895 Å), and is 8.5 Å thick, with its lowest 56% of atoms held and Al outermost. In rev-vdW-DF2 it had the lowest surface energy of 27 endings of 9 low-index faces that aren't polar, each in its smallest cell, at chemical potentials midway between those of the film's equilibria with its two neighbouring solids.", "dft": "Plane-wave PAW DFT in our DFT code. Each adsorbed fragment and each step was calculated alone on a slab about 11 to 14 Å wide. Learned potentials proposed poses and paths, and rev-vdW-DF2 gave the structures and the adsorbates' harmonic vibrations. r²SCAN+rVV10, optB88-vdW and RPBE are single points on those. optB88-vdW is close kin to rev-vdW-DF2, so their agreement shows little. RPBE has no dispersion, and can leave a molecule unbound on those structures, which acts as a false barrier to its landing, so its kinetics means little for bulky precursors.", "network": "The steps were listed by rule: the loss of each ligand, the scissions of small fragments, chosen transfers of H and of ligands, and the ways to volatile products. A step outside that list may be faster. A metal complex or silane that any of our cycles doses is taken only in the pose in which it lands, even where a step makes it on the face. Some have a form that is lower by 0.2 to about 2 eV, so such a step can be far too slow. No step here joins C* to C2*, which can matter. The co-reactant by itself runs on all this cycle's steps, which depend on the precursor's ligands, so its own deposit, and whether growth counts as self-limited, can differ greatly between cycles on one face.", "rates": "Harmonic transition-state theory, on the adsorbates' own modes less a saddle's lowest, with those under 50 cm⁻¹ raised to that, and ideal gases with their full entropy. There's no tunnelling, and equivalent paths count once. Diffusion and a molecule's landing in its adsorbed state are assumed to have no barrier. An atom joins or leaves a solid, with no barrier, as a bare adatom. On a flat face a lone one usually lies well above the solid, so the last ligand may leave more easily at a real step or island. A metal atom can also do so with one of the face's O, as at a kink, and in a further run with one halogen. Either can give etching, which may or may not be real. Where DFT's layers of a compound film's own elements, or of Al or Zn, gather into islands, atoms also pass straight between those and the solids, which can speed etching as well as growth, though a step's values are a lone adatom's. Other atoms first have to leave theirs.", "simulation": "Our own mean-field rate equations, with 15 sites a nm² and nothing fitted to measurements, ran from the clean face for up to 100 cycles. Residues can go on building up for thousands, so even a growth that isn't marked as still changing may later fall, or stop. By-products never return, one with a metal, Si or B but no C or H leaves no faster than its vapour pressure in that functional allows (where it isn't also a reactant, and the calculated solids and 100 Pa of O2 can make it up; RPBE's is often many powers of ten above the others', and can give false etching), and the face keeps its structure. In a cycle, residues stay on top and block the face, and a solid that their chemical potentials favour is only noted. The precursor was also run by itself, on the steps that all its cycles on this face share, and once more with its metal's carbides, nitrides, oxides and phosphides free to grow and one atomic layer of the film within reach. Any carbon of its own can also become graphite, with no barrier, in a third such run, and in no other. In those three its own O, and its N except on a nitride, are crowded as its other fragments are. No other solid has a surface of its own, so the model can miss the growth of an oxide that ends a real window. The cycles ended sooner only where they repeated exactly, or were very slow to integrate. Any others are marked as still changing if their deposit varied by over 5% plus 0.005 atoms a nm² in the last 30, unless they swing. A swing's mean can depend on the time steps. The metal and each calculated compound of the film's two elements can grow, with no barrier to nucleation or to mixing, though a bare metal atom reaches a compound only through its pure solid, and one atomic layer of the earlier film can react in each cycle, or in the whole of a reactant's run by itself. Many windows rest on that depth. Bare foreign adatoms that are under 1e-20 a site name no solid, unless the face also holds islands of them, or bare carbon chains.", "crowding": "A fragment's binding weakens as in DFT's layers of it, or of one with the same two or more atoms other than H, and steeply beyond the densest, which a small cell can make too sharp for a large ligand. Any other, and NH3, is raised by the layer's spreading pressure times its van der Waals footprint, and if it's volatile by at most its binding. Any attraction in DFT's layers is left out, unless single atoms gather into islands. A gas with a calculated vapour pressure counts as volatile above 1e-4 Pa, a sharp switch that can itself start or stop the growth. Only this cycle's own layers lend their curves, so another cycle on this face may crowd the same fragment differently. A molecule that may lie on top of the layer takes almost no room, so one that evaporates slowly can pile up past a layer. A metal complex's saddle is raised as its reactants are, and any other by the mean of its two sides. There are no hydrogen bonds between unlike species, so NH3 and H2O are hindered too much. In 5678 of our rev-vdW-DF2 calculations of a fragment or a saddle in a layer of another, made after this rule was chosen, the mean rise was 0.52 eV, and 0.80 eV by this rule, whose mean error was 0.50 eV (77% of the rises' mean size). 40% of those layers were of O, CO, Cl or F, and 75% on pure metals. A full layer can jam, since a step's products need their whole size in it, which can give a false lack of growth. Growth can be very sensitive to those sizes: making one residue 7% smaller cut one cycle's a hundredfold, and giving fragments that differ only in H their own sizes, in place of one, moved some onsets by over 200 K, in several functionals alike. The model also assumes that H crowds only H, that bare metal atoms crowd only each other, that a co-reactant's own O, N, halogen, Si, B, Al or Zn species crowd only each other (but for O beside a halide or oxide precursor), and that all the rest crowd each other. In DFT's layers those groups do crowd each other. The assumption stands in for a real layer's defects and for reactions on top of it, so the groups' amounts can add up to more than a real face holds. One further run has a single group."}, "checks_against_measurements": ["This model missed our pass mark against published processes (70% of each outcome right, and temperatures within 50 K, better than guessing their median and 75% in order). So did an earlier version, whose cases guided its changes. It ran at its own doses, on flat faces, and is fitted to no case, but wasn't built blind to any. Growth counted, self-limited or not, at any temperature that the paper tried, unless one foreign solid stayed favoured. The figures are rev-vdW-DF2's. Its new cases are too few for a pass. Of 6 processes that grew the metal, it grew it in 3, but all of those are just old cases with one more dose. In 6 that grew an oxide or a nitride, it grew no metal, but nothing else either. For 7 precursors, its temperatures of decomposition were a mean 219 K from the published ones (42% of the absolute temperature; +162 K with its sign), or 120 K (23%; +40 K) if their carbon can become graphite, against 85 K for guessing their median. Many of the published ones are only upper bounds, and one is disputed. On the old cases, which are no test of the changes, it grew the metal in 19 of the 24 that did (RPBE in 4, and rev-vdW-DF2 in 2 if every adsorbate crowds every other), and wrongly in 3 of the 11 that didn't. It was off by 78 K (16%; +58 K) in 18 lowest reported temperatures of growth, against 47 K for guessing, and by 267 K (50%; +255 K) in 8 of decomposition, or 126 K (24%; +37 K) with graphite, against 86 K. Temperatures outside 50 to 650 °C count as those ends, and without graphite 9 of the 15 precursors didn't decompose below 650 °C. Most of the processes that grew the metal burn the ligands of Ru, Rh or Ir, and none confirms the model's growth from a chloride, or of a silicide or an aluminide.", "The model also missed our pass mark on published processes for Co, Cu, Ni, Pt, W and four nitrides, with no silicide or aluminide among them. They were listed beforehand, but the model was then changed after runs on closely related cycles, and a few weren't calculated. In rev-vdW-DF2 it grew the metal in 13 of 15 that did (7 if every adsorbate crowds every other, and 4 in RPBE), though two of those were only a Cu precursor's own decomposition. The count stayed at 13 until more of nitrogen's steps were added, which made it 14, but that came after these results had been seen, so the gain is no test. It grew the metal in just 2 of 12 more that had been set aside as poorer tests. It grew a conducting nitride in 2 of 10 that did, and only from 450 °C. Of 28 that gave an oxide, another nitride or nothing, it wrongly grew the conductor in 11 (4 with that crowding), and nothing in 14. With O₂ or O₃ as the only co-reactant, all 12 processes of Co, Cu, Ni and W really gave oxides, but it gave the metal in 7. It was off by a mean 122 K (23% of the absolute temperature; +89 K with its sign) in 11 lowest reported temperatures of growth, most of all on the nitrides, against 79 K for guessing their median. In 11 temperatures of decomposition, many only bounds and none on Cu or Ni, it was off by 264 K (51%; +264 K), or 135 K (26%; +84 K) with graphite, against 66 K. Those figures count as 650 °C the 2 that didn't grow below that, and the 7 that didn't decompose (1 with graphite).", "Against the tabulated enthalpies of 26 whole reactions of 12 precursors (halides, carbonyls and RuO₄), for each molecule of precursor, the mean absolute error was 1.57 eV (47% of the mean size) in rev-vdW-DF2, 1.59 (47%) in r²SCAN+rVV10, 1.94 (57%) in optB88-vdW and 1.76 (52%) in RPBE. Every one was too far uphill in every method, so the methods' spread doesn't show this error. VASP repeated three of them in all but RPBE, and was a further 0.05 to 0.36 eV uphill (2% to 13% of the error). In rev-vdW-DF2, 93 differences between them of over 0.3 eV (5.1 on average) were 15% off, and 95% had the right sign. So rev-vdW-DF2 missed our pass mark (0.5 eV and 15%). For 3 that burn two precursors' ligands, the mean absolute error was 5.53 eV (8.9% of the mean size) in rev-vdW-DF2, 4.46 (7.1%) in r²SCAN+rVV10, 5.67 (9.1%) in optB88-vdW and 4.88 (7.8%) in RPBE. So rev-vdW-DF2 missed our pass mark (the same).", "Against 15 barriers of small molecules on Ru, Rh, Ir and NiAl, derived from measurements (three are those of functionals that match molecular beams, one of them RPBE), the mean absolute error was 0.41 eV (46% of the mean size) in rev-vdW-DF2, 0.50 (55%) in r²SCAN+rVV10, 0.35 (39%) in optB88-vdW and 0.16 (18%) in RPBE. On average rev-vdW-DF2 put the 7 from the gas 0.56 eV (77%) too low, the 5 splittings on the surface 0.29 eV (31%) too low and the 3 recombinations 0.28 eV (22%) too high. In rev-vdW-DF2, 29 differences between them of over 0.2 eV (0.87 on average) were 58% off, and 86% had the right sign. So rev-vdW-DF2 missed our pass mark (0.2 eV and 25%, with differences under 50% off and 85% right in sign). RPBE met it. Trends between faces are barely tested. No measured case had a halogen, a precursor or a large ligand, or was on Mo or a silicide.", "Against 9 binding energies of H, O and small molecules on Ru, Rh and Ir, derived from measurements, the mean absolute error was 0.33 eV (29% of the mean size) in rev-vdW-DF2, 0.49 (43%) in r²SCAN+rVV10, 0.33 (29%) in optB88-vdW and 0.29 (25%) in RPBE. In rev-vdW-DF2, all of them were too strong. RPBE's error is mostly that of NH₃ and two alkanes, which it binds too weakly or not at all. In rev-vdW-DF2, 7 differences between them of over 0.2 eV (0.61 on average) were 25% off, and 100% had the right sign. So rev-vdW-DF2 missed our pass mark (0.2 eV and 25%, with differences under 50% off and 85% right in sign). Trends between faces are barely tested. No measured case had a halogen, a precursor or a large ligand, or was on Mo or a compound."], "this_network": {"fragments": 52, "steps": {"with a saddle": 73, "with no saddle on their lowest proposed path": 1, "dropped, since a fragment of theirs falls apart by itself": 1, "left out for want of a value": 1}, "layers": 13, "left_out": ["AlI* + H* → Al* + HI*"]}, "how_steps_are_given": "Each functional's list is the reaction energy and the barrier (electronic, in eV), and log10 of the rate constant per second at 200, 300 and 400 °C. All are for the bare face, and count from reactants that lie apart, so crowding changes them. A rate is the constant times each reactant's coverage, and a landing's is for one site at its dose's pressure. The bonds and the prefactor are rev-vdW-DF2's, and the prefactor goes with the electronic barrier at 300 °C. The lists of fastest steps rank only scissions, chosen transfers and desorption, and not additions or most other reverse steps, which may be faster.", "cycle": {"simulation": "rev-vdW-DF2's at 75 °C", "outcome": "unlimited growth, off the film's composition, with solid C favoured", "its last cycle's balance for each Ni atom, to two figures, without traces but with side reactions, which an endless supply of gas can make huge": "Ni(CO)4(g) → Ni(s) + 4 CO(g)", "route": "One closed route along that cycle's net flows, for one unit of Ni. Others run beside it, so its net reaction needn't be the balance. On balance this route takes up no AlI3 and H2.", "net": {"reaction": "Ni(CO)4(g) → Ni(s) + 4 CO(g)", "electronic energy, and free energy at 200, 300 and 400 °C with each gas at 1 bar, in eV": {"rev-vdW-DF2": [2.85, 0.69, 0.28, -0.12], "r²SCAN+rVV10": [2.96, 0.81, 0.4, 0.0], "optB88-vdW": [2.76, 0.6, 0.19, -0.21], "RPBE": [2.65, 0.5, 0.09, -0.31]}, "agreement": "The functionals agree on the sign at 300 °C, where they differ by up to 0.31 eV, or 129% of its mean size.", "by_other_methods": {"about": "Enthalpy at 298 K, partly from measurement. The gases and the solid's free atoms are in each method, in Gaussians, with rev-vdW-DF2's vibrations. The atoms condense by their elements' measured enthalpies of sublimation (CRC Handbook, 2000), and a compound forms from its elements in rev-vdW-DF2. It has no spin–orbit coupling, whose lowering of a heavy atom would put deposition further downhill. No rate or simulation uses it. Against the tabulated enthalpies of 12 reductions of gaseous halides and oxides by H₂, the mean absolute error was 0.46 eV (20% of the mean size) in ωB97M-V, 0.55 (23%) in ωB97M(2) and 0.35 (15%) in CCSD(T). So ωB97M-V missed our pass mark (0.5 eV and 15%). On the 26 reactions by which the slabs' methods were checked, the mean absolute error was 0.72 eV (21% of the mean size) in ωB97M-V, 0.85 (25%) in ωB97M(2) and 0.32 (9.4%) in CCSD(T). On the 3 that burn ligands, the mean absolute error was 1.68 eV (2.7% of the mean size) in ωB97M-V, 1.68 (2.7%) in ωB97M(2) and 0.32 (2.1%) in CCSD(T) (on the 1 that gave a value). No scored case had Rh or Ir. The double hybrid ωB97M(2) can break down on Ni and Co complexes: it gives 4.0 eV for Ni(CO)4 → Ni + 4 CO, over twice CCSD(T)'s 1.9. No scored case had Co.", "enthalpy_at_25_°C_eV": {"CCSD(T)": 1.86, "ωB97M-V": 0.74, "ωB97M(2)": 4.01}}}, "doses": [{"dose": "Ni(CO)4", "sum": "Ni(CO)4(g) → Ni(s) + 4 CO(g)", "steps": [{"step": "Ni(CO)4(g) → Ni(CO)4*", "rev-vdW-DF2": [-2.14, 0.0, 3.8, 3.7, 3.7], "r²SCAN+rVV10": [-2.46, 0.0, 3.8, 3.7, 3.7], "optB88-vdW": [-2.34, 0.0, 3.8, 3.7, 3.7], "RPBE": [-0.37, 0.0, 1.5, 0.8, 0.4]}, {"step": "Ni(CO)4* → Ni(CO)3* + CO*", "rev-vdW-DF2": [-0.7, 9.8, 10.2, 10.5], "r²SCAN+rVV10": [-0.89, 0.19, 10.3, 10.7, 10.9], "optB88-vdW": [-0.61, 0.26, 9.5, 10.0, 10.3], "RPBE": [-0.83, 9.9, 10.3, 10.6], "bonds_at_the_saddle": "Ni–C 2.79 Å", "log10_prefactor": 12.3}, {"step": "Ni(CO)3* → Ni(CO)2* + CO*", "rev-vdW-DF2": [-0.75, 0.26, 10.2, 10.6, 11.0], "r²SCAN+rVV10": [-0.86, 0.33, 9.4, 10.0, 10.5], "optB88-vdW": [-0.79, 0.27, 10.1, 10.6, 10.9], "RPBE": [-0.78, 0.19, 10.9, 11.3, 11.5], "bonds_at_the_saddle": "Ni–C 2.67 Å", "log10_prefactor": 13.0}, {"step": "Ni(CO)2* → Ni(CO)* + CO*", "rev-vdW-DF2": [0.27, 0.85, 4.0, 5.5, 6.6], "r²SCAN+rVV10": [0.31, 1.1, 1.4, 3.4, 4.8], "optB88-vdW": [0.19, 0.81, 4.4, 5.9, 6.9], "RPBE": [0.59, 0.83, 4.2, 5.7, 6.8], "bonds_at_the_saddle": "Ni–C 2.67 Å", "log10_prefactor": 13.0}, {"step": "Ni(CO)* → Ni* + CO*", "rev-vdW-DF2": [0.51, 0.95, 2.9, 4.6, 5.8], "r²SCAN+rVV10": [0.51, 1.1, 1.2, 3.2, 4.7], "optB88-vdW": [0.42, 0.89, 3.5, 5.1, 6.2], "RPBE": [0.84, 0.94, 3.0, 4.7, 5.9], "bonds_at_the_saddle": "Ni–C 2.59 Å", "log10_prefactor": 12.9}, {"step": "CO* → CO(g)", "times": "4", "rev-vdW-DF2": [1.4, 1.4, 2.3, 4.8, 6.5], "r²SCAN+rVV10": [1.64, 1.64, -0.2, 2.7, 4.8], "optB88-vdW": [1.44, 1.44, 1.9, 4.5, 6.3], "RPBE": [0.75, 0.75, 9.2, 10.5, 11.4], "log10_prefactor": 17.1}, {"step": "Ni* → Ni(s)", "reaction_energy_eV": {"rev-vdW-DF2": 0.06, "r²SCAN+rVV10": -0.2, "optB88-vdW": 0.13, "RPBE": 0.2}}]}]}, "competing_reactions": {"fastest_steps_of_each_reactant_and_ligand": {"Ni(CO)4*": [{"step": "Ni(CO)4* → Ni(CO)3* + CO*", "values": "as above"}, {"step": "Ni(CO)4* → Ni(CO)4(g)", "rev-vdW-DF2": [2.14, 2.14, -3.6, 0.4, 3.2], "r²SCAN+rVV10": [2.46, 2.46, -6.9, -2.4, 0.8], "optB88-vdW": [2.34, 2.34, -5.7, -1.3, 1.7], "RPBE": [0.37, 0.37, 13.0, 13.1, 13.1], "log10_prefactor": 19.3}], "AlI3*": [{"step": "AlI3* → AlI2* + I*, with no saddle by assumption", "note": "Many starts of AlI3* fell apart as they relaxed on the learned potential PET-MAD, so the simulation lets it split and rejoin with no saddle, beside any path that has one. DFT didn't test that.", "reaction_energy_eV": {"rev-vdW-DF2": -0.09, "r²SCAN+rVV10": -0.03, "optB88-vdW": -0.08}}, {"step": "AlI3* → AlI2* + I*", "rev-vdW-DF2": [-0.09, 0.25, 10.2, 10.7, 11.0], "r²SCAN+rVV10": [-0.03, 0.33, 9.4, 10.0, 10.4], "optB88-vdW": [-0.08, 0.26, 10.1, 10.6, 10.9], "RPBE": [0.26, 10.1, 10.6, 10.9], "bonds_at_the_saddle": "Al–I 3.53 Å", "log10_prefactor": 12.9}, {"step": "AlI3* → AlI3(g)", "rev-vdW-DF2": [2.92, 2.92, -13.2, -8.0, -4.3], "r²SCAN+rVV10": [3.02, 3.02, -14.2, -8.8, -5.0], "optB88-vdW": [3.01, 3.01, -14.1, -8.7, -5.0], "RPBE": [1.97, 1.97, -3.0, 0.5, 2.9], "log10_prefactor": 17.8}], "H2*": [{"step": "H2* → H2(g)", "rev-vdW-DF2": [0.05, 0.05, 11.5, 11.4, 11.3], "r²SCAN+rVV10": [0.05, 0.05, 11.5, 11.4, 11.3], "optB88-vdW": [0.06, 0.06, 11.3, 11.3, 11.2], "RPBE": [-0.01, 0.0, 12.1, 11.9, 11.8], "log10_prefactor": 11.8}, {"step": "H2* → 2 H*", "rev-vdW-DF2": [-0.8, 8.2, 8.4, 8.6], "r²SCAN+rVV10": [-0.92, 0.27, 7.9, 8.2, 8.4], "optB88-vdW": [-0.87, 0.26, 8.0, 8.3, 8.5], "RPBE": [-0.73, 0.32, 7.3, 7.7, 8.0], "bonds_at_the_saddle": "H–H 0.92 Å", "log10_prefactor": 10.6}], "CO*": [{"step": "CO* → C* + O*", "rev-vdW-DF2": [-2.45, 0.53, 7.4, 8.4, 9.0], "r²SCAN+rVV10": [-2.65, 0.62, 6.4, 7.5, 8.3], "optB88-vdW": [-2.54, 0.45, 8.2, 9.0, 9.6], "RPBE": [-2.36, 0.56, 7.0, 8.1, 8.8], "bonds_at_the_saddle": "C–O 2.07 Å", "log10_prefactor": 13.0}, {"step": "CO* → CO(g)", "values": "as above"}]}, "the_precursor_alone": {"about": "One dose and purge of the precursor on the clean face at 400 °C, in rev-vdW-DF2's simulation.", "gases_given_off_less_taken_up_per_nm2": {"CO(g)": 140000, "Ni(CO)4(g)": -35000}, "left_on_each_nm2": {"Ni*": 12, "C*": 2.6, "O*": 2.6}, "one_of_its_routes": "Ni(CO)4(g) → Ni(s) + 4 CO(g)", "steps": [{"step": "Ni(CO)4(g) → Ni(CO)4*", "values": "as above"}, {"step": "Ni(CO)4* → Ni(CO)3* + CO*", "values": "as above"}, {"step": "Ni(CO)3* → Ni(CO)2* + CO*", "values": "as above"}, {"step": "Ni(CO)2* → Ni(CO)* + CO*", "values": "as above"}, {"step": "Ni(CO)* → Ni* + CO*", "values": "as above"}, {"step": "CO* → CO(g)", "times": "4", "values": "as above"}, {"step": "Ni* → Ni(s)", "values": "as above"}]}, "by_thermodynamics": {"about": "Each reactant's most favourable overall reaction by itself or with the film, whatever its rate, among the calculated solids and this network's gases, by rev-vdW-DF2's free energy at 300 °C.", "Ni(CO)4": {"reaction": "11/3 Ni2Al3(s) + Ni(CO)4(g) → 4/3 Al2O3(s) + 25/3 NiAl(s) + 4 C(s)", "electronic energy, and free energy at 200, 300 and 400 °C with each gas at 1 bar, in eV": {"rev-vdW-DF2": [-15.42, -13.71, -13.37, -13.03], "r²SCAN+rVV10": [-16.81, -15.1, -14.76, -14.42], "optB88-vdW": [-15.7, -13.98, -13.65, -13.3], "RPBE": [-11.75, -10.04, -9.71, -9.36]}, "agreement": "The functionals agree on the sign at 300 °C, where they differ by up to 5.05 eV, or 39% of its mean size."}, "AlI3": "none", "H2": "none"}, "decomposition_in_the_gas": {"method": "Single points in Gaussian bases in our DFT code, on PBE0-D3(BJ) structures, for the single steps that a search with the learned potential OrbMol-v2 found likeliest. Saddles have transition-state theory's rates, and bonds that break without one a ceiling, from rejoining at every collision. The rates are for 10 Pa of the vapour in 100 Pa of N2, and are forward ones alone, so less is lost where the products rejoin. Surfaces, chains and routes of several steps aren't counted, and can be far faster. Against 5 measured rates of silanes' and aluminium alkyls' eliminations at high pressure, the rates were off by a mean factor of 18.1 in ωB97M-V, 19.8 in PBE0-D3(BJ) and 86.0 in r²SCAN-D4. As free-energy barriers, in ωB97M-V, 8 differences between them of over 0.2 eV (0.68 on average) were 29% off, and 100% had the right sign. So ωB97M-V missed our pass mark (tenfold, with differences under 50% off and 85% right in sign). No transition metal's rate was checked, nor the slowing at low pressure. These rates aren't in the simulation.", "Ni(CO)4": {"fastest_at_400_°C": "Ni(CO)4 → Ni(CO)3 + CO", "doubts": ["Some of these results are doubtful; see the notes after them."], "log10 of a ceiling on the calculated channels' forward rate per second at 200, 300 and 400 °C": {"ωB97M-V": [4.4, 5.4, 6.0], "PBE0-D3(BJ)": [3.4, 4.7, 5.5], "r²SCAN-D4": [1.8, 3.6, 4.7], "ωB97M(2)": [0.3, 2.5, 3.9], "CCSD(T)": [2.6, 4.2, 5.1]}, "notes_on_the_results": {"doubts": ["ωB97M-V's energy of Ni(CO)4 → Ni(CO)3 + CO is 29 kJ/mol below CCSD(T)'s 131 (both electronic), so the main value is unsure."]}}, "AlI3": {"fastest_at_400_°C": "AlI3 → AlI2 + I", "log10 of a ceiling on the calculated channels' forward rate per second at 200, 300 and 400 °C": {"ωB97M-V": [-21.0, -15.3, -11.3], "PBE0-D3(BJ)": [-20.9, -15.2, -11.2], "r²SCAN-D4": [-20.4, -14.8, -10.9], "ωB97M(2)": [-22.0, -16.1, -12.0], "CCSD(T)": [-21.9, -16.1, -12.0]}, "notes_on_the_results": {"doubts": ["The splitting of Al2I6 isn't counted as decomposition. In ωB97M-V, 14.1% of the formula units in 10 Pa are single AlI3 at 100 °C, and 100% at 400 °C. The total lacks their reactions with each other, and the oligomers' own channels."]}}, "H2": {"fastest_at_400_°C": "H2 → 2 H", "log10 of a ceiling on the calculated channels' forward rate per second at 200, 300 and 400 °C": {"ωB97M-V": [-39.8, -31.6, -25.8], "PBE0-D3(BJ)": [-38.0, -30.1, -24.5], "r²SCAN-D4": [-39.4, -31.3, -25.6], "ωB97M(2)": [-39.8, -31.6, -25.8], "CCSD(T)": [-40.2, -31.9, -26.1]}}}}, "simulated_growth": {"about": "Simulated every 25 °C. Growth is the metal's atoms a nm² in the last cycle, and counts from 0.15. It's unlimited, as in chemical vapour deposition, if it's over 30 or if a dose of the precursor by itself still deposits over a quarter as much after 200 to 1,900 s of it, on the shared steps, which lack any traps or routes that this cycle's add. That deposit may then still be changing, by tenfold or more. What one reactant deposits otherwise is named at about that share, and etching is a net loss of the metal. Such rates assume an endless supply of gas. Self-limited growth needn't be saturated, since the cycle may clear the residues that stop a reactant by itself. A window is where growth is self-limited, the metal's share of the deposit is within 9 at.% of the film's, the precursor doesn't go on depositing with its residues, and no foreign solid is named. One is named only if it's favoured at the end of every dose (in unlimited growth, of the precursor's), among the elements and the incomplete set of compounds, nearly all binary, that were calculated. The face also has to hold over one atom a nm² of each of its foreign elements, even if only in whole ligands, so a solid may be favoured within a window too. Of several, the one that gains most for each of its atoms is named, though another may be more stable. All four functionals put every checked deposition from a halide, a carbonyl or RuO4 too far uphill, by about half of its enthalpy's mean size, so a lack of growth, or etching, may be false even where they agree.", "doubt": "Any metal from the precursor by itself grows at this compound face's rates, though it would soon cover the face, so such growth may be false. The precursor's carbon has no sink in the model's main runs, so any that stays shuts the face, and limits the growth by assumption. A lack of deposition by the precursor alone, or a window's upper end, is therefore no sign that it's stable. In the other limit, if its carbon can also become graphite with no barrier, which may be too easy, the precursor alone first goes on depositing at 75 °C in rev-vdW-DF2. Only bare C atoms and chains become graphite, so any other fragments can jam the face, and delay that by over 100 K.", "rev-vdW-DF2": {"outcomes": {"50 °C": "no growth of Ni2Al3, with solid C favoured", "75 to 275 °C": "unlimited growth, off the film's composition, with solid C favoured", "300 to 325 °C": "unlimited growth, off the film's composition, with solid C favoured; the precursor by itself deposits more if its residues can form Ni3C (which is unstable to its elements at 300 °C, and so stands for an impure film)", "350 to 650 °C": "unlimited growth, off the film's composition, with solid C favoured"}, "°C": [100, 150, 200, 250, 300, 350, 400], "Ni in a cycle": [4.2, 64, 280, 740, 2700, 1100, 460], "Al in a cycle": [0, 0, 0, 0, 0, 0.0086, 0.064], "Ni from the precursor alone, with no sink for its carbon": [5.0, 75, 480, 2000, 3700, 1200, 430], "the same if its residues can form solids": [5.3, 81, 530, 1700, 6000, 280, 3.3], "Ni from the precursor alone, if its residues can form solids, and its carbon graphite, with no barrier": [5.0, 74, 480, 1700, 5900, 270, 3.3], "still_changing_in_the_last_cycle": "50, 200 to 350 and 525 to 625 °C", "C left in broken ligands by its first dose": [0.85, 1.3, 1.3, 1.3, 1.5, 1.5, 2.6], "at_50_°C_where_the_cycles_give_no_growth": {"left_on_each_nm2": {"Ni(CO)2*": 3.5, "Ni*": 3.3, "NiI2*": 3.1, "H*": 2.3}}}, "r²SCAN+rVV10": {"outcomes": {"50 to 125 °C": "no growth of Ni2Al3, with solid C favoured", "150 to 325 °C": "unlimited growth, off the film's composition, with solid C favoured", "350 to 400 °C": "unlimited growth, off the film's composition, with solid C favoured; the precursor by itself deposits more if its residues can form Ni3C (which is unstable to its elements at 300 °C, and so stands for an impure film)", "425 to 650 °C": "unlimited growth, off the film's composition, with solid C favoured"}, "°C": [100, 150, 200, 250, 300, 350, 400], "Ni in a cycle": [0.018, 0.76, 5.7, 43, 460, 3600, 5400], "Al in a cycle": [0, 0, 0, 0, 0, 0, 0.012], "Ni from the precursor alone, with no sink for its carbon": [0, 0.92, 17, 200, 1900, 8300, 1700], "the same if its residues can form solids": [0, 0.84, 19, 150, 1400, 11000, 2700], "Ni from the precursor alone, if its residues can form solids, and its carbon graphite, with no barrier": [0, 0.82, 17, 150, 1400, 11000, 2700], "still_changing_in_the_last_cycle": "100 to 125, 200 to 425 and 625 to 650 °C", "earlier_cycles_that_did_grow_where_the_last_doesn't,_if_ten_or_more": {"125 °C": 55}, "C left in broken ligands by its first dose": [0.1, 0.64, 1.2, 1.4, 1.6, 1.5, 1.5], "at_125_°C_where_the_cycles_give_no_growth": {"left_on_each_nm2": {"Ni*": 5.1, "Ni(CO)2*": 3.2, "NiI2*": 3.1, "H*": 1.2}, "most_limiting_step": "Ni(CO)2* → Ni(CO)* + CO*, in the dose and purge of Ni(CO)4. Its barrier on the bare face is 1.10 eV. Made ten times faster both ways, it raises the growth a few cycles later from 0.17 to 0.42, the most of 5 tried that pile up no residue. Over the last 20 of 200 more cycles the mean growth is 0.37 with that haste, and 0.14 without."}}, "optB88-vdW": {"outcomes": {"50 to 275 °C": "unlimited growth, off the film's composition, with solid C favoured", "300 °C": "unlimited growth, off the film's composition, with solid C favoured; the precursor by itself deposits more if its residues can form Ni3C (which is unstable to its elements at 300 °C, and so stands for an impure film)", "325 to 400 °C": "unlimited growth, off the film's composition, with solid C favoured", "425 to 450 °C": "unlimited growth, off the film's composition", "475 to 650 °C": "unlimited growth, off the film's composition, with solid C favoured"}, "°C": [100, 150, 200, 250, 300, 350, 400], "Ni in a cycle": [21, 240, 82, 210, 270, 1200, 4500], "Al in a cycle": [0, 0, 0, 0, 0, 0.0052, 0.045], "Ni from the precursor alone, with no sink for its carbon": [22, 310, 1600, 5300, 25, 2.4, 2.3], "the same if its residues can form solids": [24, 350, 1500, 140, 230, 1.9, 0.68], "Ni from the precursor alone, if its residues can form solids, and its carbon graphite, with no barrier": [21, 300, 1300, 140, 200, 1.9, 0.67], "still_changing_in_the_last_cycle": "175 to 200, 275 to 325, 400 to 475 and 625 °C", "C left in broken ligands by its first dose": [1.5, 1.7, 1.7, 1.8, 2.0, 2.6, 3.2]}, "RPBE": {"outcomes": {"50 to 75 °C": "no growth of Ni2Al3, with solid C favoured", "100 °C": "no growth of Ni2Al3, with solid Al2O3 favoured", "125 to 250 °C": "no growth of Ni2Al3", "275 to 425 °C": "self-limited growth, off the film's composition", "450 to 525 °C": "no growth of Ni2Al3", "550 to 575 °C": "etching", "600 to 650 °C": "etching; a dose converts or removes nearly all of the main solid within reach, so the amounts may depend on that assumed depth"}, "°C": [100, 150, 200, 250, 300, 350, 400], "Ni in a cycle": [0.012, 0, 0.076, 0.11, 0.21, 0.2, 0.17], "Al in a cycle": [-0.01, 0, 0, 0, 0, 0.015, 0.12], "Ni from the precursor alone, with no sink for its carbon": [0, 0.025, 0.025, 0.036, 0.028, 0.029, 0.025], "Ni from the precursor alone, if its residues can form solids, and its carbon graphite, with no barrier": [0, 0.029, 0.025, 0.05, 0.034, 0.029, 0.028], "still_changing_in_the_last_cycle": "50 to 75, 125, 200 to 325 and 375 °C", "earlier_cycles_that_did_grow_where_the_last_doesn't,_if_ten_or_more": {"200 °C": 17, "225 °C": 38, "250 °C": 38}, "C left in broken ligands by its first dose": [0.088, 0.057, 0.02, 0.009, 0, 0, 0], "at_250_°C_where_the_cycles_give_no_growth": {"left_on_each_nm2": {"Ni*": 12, "NiI2*": 3.1, "O*": 0.57, "CH*": 0.57}, "most_limiting_step": "Ni(CO)4* → Ni(CO)3* + CO*, in the dose and purge of Ni(CO)4. Its barrier on the bare face is 0.23 eV. Made ten times faster both ways, it raises the growth a few cycles later from 0.098 to 0.36, the most of 4 tried that pile up no residue. Over the last 20 of 200 more cycles the mean growth is 0.23 with that haste, and 0.048 without."}}, "rev-vdW-DF2, if every adsorbate crowds every other": {"50 °C": "no growth of Ni2Al3, with solid C favoured", "75 to 100 °C": "no growth of Ni2Al3", "125 to 275 °C": "no growth of Ni2Al3, with solid C favoured", "300 to 325 °C": "no growth of Ni2Al3, with solid Al2O3 favoured; the precursor by itself deposits more if its residues can form Ni3C (which is unstable to its elements at 300 °C, and so stands for an impure film)", "350 to 375 °C": "no growth of Ni2Al3; the precursor by itself deposits more if its residues can form Ni3C (which is unstable to its elements at 300 °C, and so stands for an impure film)", "400 to 525 °C": "unlimited growth, off the film's composition, with solid Al2O3 favoured; the precursor by itself deposits more if its residues can form Ni3C (which is unstable to its elements at 300 °C, and so stands for an impure film)", "550 °C": "unlimited growth, off the film's composition; the precursor by itself deposits more if its residues can form Ni3C (which is unstable to its elements at 300 °C, and so stands for an impure film)", "575 to 650 °C": "unlimited growth, off the film's composition"}, "rev-vdW-DF2, if a metal atom can join or leave the film with one halogen, as at a kink": {"50 °C": "no growth of Ni2Al3, with solid C favoured", "75 to 275 °C": "unlimited growth, off the film's composition, with solid C favoured", "300 to 325 °C": "unlimited growth, off the film's composition, with solid C favoured; the precursor by itself deposits more if its residues can form Ni3C (which is unstable to its elements at 300 °C, and so stands for an impure film)", "350 to 650 °C": "unlimited growth, off the film's composition, with solid C favoured"}}, "one_simulated_cycle": {"about": "Cycle 100 of rev-vdW-DF2's simulation at 75 °C, on each nm². Only the largest amounts are given.", "doses": [{"dose": "Ni(CO)4", "gases_given_off_less_taken_up": {"CO(g)": 2.3, "Ni(CO)4(g)": -0.65, "H2(g)": 0.15}, "left_after_its_purge": {"Ni*": 12, "NiI2*": 3.1, "Ni(CO)*": 2.3, "Ni(CO)2*": 1.7, "H*": 1.2, "O*": 0.62}, "change_in_solids": {"Ni(s)": 0.89}}, {"dose": "AlI3", "gases_given_off_less_taken_up": {"CO(g)": 0.18, "H2(g)": 0.12}, "left_after_its_purge": {"Ni*": 12, "NiI2*": 3.1, "Ni(CO)*": 2.8, "Ni(CO)2*": 1.4, "H*": 0.98, "O*": 0.62}, "change_in_solids": {"Ni(s)": -0.16}}, {"dose": "H2", "gases_given_off_less_taken_up": {"H2(g)": -0.27, "CO(g)": 0.097}, "left_after_its_purge": {"Ni*": 12, "NiI2*": 3.1, "Ni(CO)*": 3.1, "H*": 1.5, "Ni(CO)2*": 1.2, "O*": 0.62}, "change_in_solids": {"Ni(s)": -0.084}}]}, "simulated_window_up_to_400_°C": {"rev-vdW-DF2": "none", "r²SCAN+rVV10": "none", "optB88-vdW": "none", "RPBE": "none", "agreement": "No functional has one.", "rev-vdW-DF2, if every adsorbate crowds every other": "none", "rev-vdW-DF2, if the steps whose tops weren't found have no barrier": "none", "rev-vdW-DF2, if a metal atom can join or leave the film with one halogen, as at a kink": "none", "self-limited growth, without the window's other conditions": {"rev-vdW-DF2": "none", "r²SCAN+rVV10": "none", "optB88-vdW": "none", "RPBE": "275 to 400 °C"}}}